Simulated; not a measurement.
{"formula": "NiV2O6", "space_group": "P-1", "property": "refractive index and optical absorption", "method": {"name": "r²SCAN+U by independent particles, moved to HSE06's gap, without excitons, local fields, phonons or spin–orbit coupling", "program": "dft", "known_error": "We have no test on magnets, and in our tests on 54 other crystals with direct gaps over 1.2 eV, it missed the refractive index measured below the gap by 3% on average."}, "notes": ["In a magnet one shift for all transitions is crude, and those within an ion's own shell, which colour many such crystals, are missing.", "The onsets share the error of HSE06's gap. In our tests on 44 magnetic insulators of 3d metals, HSE06 missed the measured gap, mostly an edge of absorption, by 0.7 eV on average, and was usually too wide.", "Coordinates of k are in the reciprocal axes of the conventional cell.", "The remaining notes are on the crystal's structure and ground state.", "In our tests on oxides of divalent Mn or Ni, the gap in r²SCAN with a U was mostly too narrow, by up to 1.8 eV.", "r²SCAN+U can choose the wrong magnetic order, or give one to a crystal that really has none."], "caution": "The crystal's structure or ground state is in some doubt; see the notes after the results.", "structure": {"cell": {"a": 4.793, "b": 7.142, "c": 8.793, "alpha": 102.13, "beta": 90.19, "gamma": 94.42}, "sites": [["Ni", "1a", 0, 0, 0], ["Ni", "2i", 0.0082, 0.0132, 0.6671], ["V", "2i", 0.1176, 0.5828, 0.7632], ["V", "2i", 0.4527, 0.7151, 0.107], ["V", "2i", 0.4545, 0.7145, 0.4688], ["O", "2i", 0.1109, 0.8236, 0.8013], ["O", "2i", 0.1699, 0.8476, 0.1402], ["O", "2i", 0.1691, 0.8458, 0.4807], ["O", "2i", 0.2079, 0.5252, 0.2541], ["O", "2i", 0.2948, 0.5237, 0.5852], ["O", "2i", 0.2946, 0.526, 0.9225], ["O", "2i", 0.3442, 0.1662, 0.3914], ["O", "2i", 0.3458, 0.1648, 0.9912], ["O", "2i", 0.3655, 0.2114, 0.7002]], "relaxed_in": "r²SCAN+U (U = 2.4 eV on Ni and 1 eV on V)", "starting_structure": "a measured one from the Crystallography Open Database"}, "values": {"refractive_index_at_long_wavelengths": 2.36, "electronic_permittivity": 5.58, "refractive_index_at_589_nm": 2.48, "refractive_index_at_589_nm_by_polarisation": {"at 35° from b": 2.42, "at 22° from c": 2.43, "at 5° from a": 2.6}, "birefringence_at_long_wavelengths": 0.155, "birefringence_at_589_nm": 0.186, "abbe_number": 14, "onset_of_direct_absorption_at_1_per_μm_eV": 3.39, "onset_above_band_gap_eV": 0.13, "onset_of_direct_absorption_at_10_per_μm_eV": 3.84, "direct_absorption_at_589_nm_per_μm": 0, "efficiency_of_an_ideal_solar_cell_0.5_μm_thick_by_direct_absorption_percent": 1.8}, "ground_state": {"method": "r²SCAN+U", "program": "dft", "energy_above_hull_meV_per_atom": 0, "magnetic_order": "ferromagnetic", "kind_of_order_is_decided_in_this_method": false}, "notes_on_the_results": {"notes": ["Every transition is moved up by 1.05 eV, which makes the least direct gap 3.30 eV, as in HSE06. The band gap in HSE06 is 3.26 eV, and without phonons nothing is absorbed between the two.", "The transition across r²SCAN+U's least direct gap, at the zone-boundary point k = (0.5, −0.5, 0), is weak: its Kane energy 2|p|²/m is 0.14 eV, as a mean over polarisations. That is summed over the 2 transitions within about 0.03 eV of the lowest. The first transition at that point whose mean Kane energy is 1 eV or more lies 0.69 eV higher.", "Some polarisation reaches 1 per μm at 3.33 eV, and at 3.54 eV all of them do, a spread of 0.21 eV.", "Up to 10 eV, the mean ε₂, smoothed, has peaks of 7.9 at 5.0 eV and 6.7 at 6.7 eV.", "The remaining notes are on the crystal's structure and ground state.", "The magnetic order is undecided, since the lowest states are too close to rank with confidence.", "The gap depends on the order: in r²SCAN+U and on the same k-points, another state, with opposed spins and no net moment, has a gap that is 0.09 eV wider."]}, "run_times": {"this_property": ["HSE06 single point with band energies (27 atoms, 30 k-points, bands at 3 k-points, spin-polarised): 16 min on 16 vCPUs (Intel Xeon).", "r²SCAN+U single point with independent-particle optics, 2 runs (27 atoms, 168 k-points, spin-polarised): 3.0 min (1 k-point for the optics, 82 empty bands) and 23 min (114 empty bands) on 16 vCPUs (AMD EPYC).", "Together these used 11 vCPU-hours."]}}